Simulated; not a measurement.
{"material": "amorphous SiO₂/largely crystalline HfO₂ with an oxide layer of 75% B and 25% In", "family": "dipole layers between amorphous silica and largely crystalline hafnia", "design": {"dopant": "B", "codopant": "In", "share": 25}, "added_cations_1e14_per_cm2": {"B": 5.44, "In": 1.81}, "method": "Learned potentials made this structure. NEP89 quenched the two films, and PET-MAD relaxed them, and then, with every mass set to 25 u, melted the middle of the stack at 5000 K, held it at 3200 K for 4.5 ps, cooled it to 1400 K in 9 ps and then to 100 K, and relaxed it. r²SCAN at 500 eV (PAW, Γ point, dipole correction) then relaxed it for up to 12 steps, towards 0.12 eV/Å. Atoms tagged 0 stayed where the potentials put them, and those tagged 2 moved as one body. The undoped stacks' and crystalline oxides' values were calculated beforehand in the DFT code, with the same PAW files. A threshold shift is the vacuum step of a blank, which is the same stack with a layer of HfO₂, less this stack's.", "check_against_measurements": "This method missed its check: for six elements, differences between mean shifts were 0.32 V off, where 0.25 was allowed and predicting no change gives 0.44. That supports a large change's direction, and not its size. The other quantities are unchecked. No measured shift was compared for B. No measured shift was compared for In.", "limits": "There is no silicon channel, gate metal or fixed charge, and the layer was put at the interface by hand. The potentials have no explicit long-range electrostatics. PET-MAD's energies favour large dipoles more than r²SCAN's do, so it probably exaggerates differences between layers. The slab's free faces can set its gap. The melt's height is fixed by an assumed volume for each oxide, which the added thickness mostly repeats.", "note": "This is one small glass. Its step scatters from glass to glass by 0.6 to 1.2 V, depending on the layer, so only the mean of many is a prediction. A state's shares are as the DFT code divides it among the atoms, and another division would give other shares.", "zero_of_the_shifts": "The blank only adds HfO₂ to HfO₂, which should shift nothing, yet its vacuum step lies 0.26 ± 0.05 V from that of the stack with no layer, for an unknown cause. So the zero of these shifts is unsure by about that much, and those from the blank were mostly more negative than the measured ones. This layer's mean shift is negative from the blank and positive from the stack with no layer, so the calculation doesn't show which way it moves a threshold.", "threshold_shift_of_all_cells_V": {"mean": -0.153, "standard_error": 0.076, "cells": 126, "mean_from_the_stack_with_no_layer": 0.111}, "r2SCAN": {"vacuum_step_hafnia_less_silica_eV": -0.839, "slab_gap_eV": 3.109, "highest_filled_state_shares": {"Si": 0.0, "O": 0.96, "Hf": 0.04, "B": 0.0, "In": 0.0}, "lowest_empty_state_shares": {"Si": 0.0, "O": 0.5, "Hf": 0.12, "B": 0.02, "In": 0.35}, "threshold_shift_V": -1.078, "largest_force_left_eV_per_angstrom": 0.098, "dopants": {"B": {"effective_coordination_number": 2.81, "oxygen_bond_angstrom": 1.355, "share_of_its_oxygens_on_Si": 0.12, "share_of_its_oxygens_on_Hf": 0.75}, "In": {"effective_coordination_number": 4.15, "oxygen_bond_angstrom": 2.107, "share_of_its_oxygens_on_Si": 0.0, "share_of_its_oxygens_on_Hf": 0.89}}, "Si_O_Si_bridges": 46, "oxygens_on_one_Si": 4, "O_O_bonds": 0}, "structure_from_the_learned_potentials": {"cell_angstrom": [10.5, 10.5, 29.0], "elements": "Si Si O O Si O Si O O O O O Si O O O Si O O O O Si O O Si O O O O O Si O O O O O O Si O O Si O O O Si O O O O O O Si O Si O O O Si O Si Si O Si Si Si Si Si O Si O Si O O O O Hf O Hf O O Hf O O Hf Hf Hf O Hf Hf O Hf O O O O O O O O Hf Hf O O O Hf Hf O Hf O O O O O Hf O O Hf Hf O O O Hf O O O O O Hf O O O Hf Hf O O O O Hf Hf Hf O O O O O B O O O B B O O In B O O O O B In B O O", "tags": "11101100101010010100111100111001100011101110011100100000011110100000011022212222111112112111122221212221221222112112221111211121112221221121212111111111111111111111", "positions_angstrom": [[9.062, 6.692, 11.69], [0.614, 4.356, 11.704], [9.412, 7.42, 10.255], [8.092, 8.083, 7.871], [0.198, 2.784, 9.195], [8.552, 7.81, 12.782], [3.524, 4.917, 7.897], [3.116, 3.634, 6.952], [1.773, 9.646, 10.361], [4.098, 6.416, 5.405], [4.14, 3.288, 11.528], [0.769, 2.7, 5.976], [1.446, 9.478, 11.953], [2.774, 8.664, 6.375], [2.64, 6.227, 7.538], [7.641, 1.423, 9.822], [5.498, 5.743, 6.037], [0.344, 4.139, 10.107], [1.29, 6.825, 5.449], [4.812, 10.078, 5.969], [4.188, 8.675, 10.475], [4.353, 4.658, 10.698], [2.031, 4.952, 12.121], [3.635, 0.751, 10.844], [6.309, 0.128, 6.163], [5.06, 5.32, 7.544], [5.877, 7.89, 12.342], [4.256, 6.125, 11.399], [3.342, 4.605, 9.446], [6.863, 2.955, 7.606], [2.055, 2.389, 6.932], [5.187, 2.054, 9.371], [3.328, 7.654, 13.895], [10.346, 6.828, 7.79], [1.585, 2.335, 8.49], [8.13, 5.674, 8.884], [0.363, 0.142, 12.363], [7.432, 0.947, 11.362], [5.987, 1.479, 11.865], [6.619, 6.899, 5.981], [10.204, 1.536, 11.85], [10.33, 1.6, 10.227], [6.154, 7.082, 9.858], [3.594, 10.123, 8.404], [2.75, 7.057, 6.144], [7.779, 5.721, 11.441], [5.904, 4.513, 10.147], [7.453, 9.838, 11.544], [6.418, 1.572, 5.404], [9.166, 7.465, 5.549], [8.629, 1.565, 12.234], [3.431, 10.082, 6.798], [10.021, 4.987, 6.039], [7.791, 7.989, 6.264], [2.642, 0.963, 6.434], [6.151, 4.342, 5.43], [6.517, 0.387, 7.748], [5.083, 7.477, 11.007], [1.016, 7.956, 12.186], [3.308, 9.933, 9.968], [4.73, 1.906, 10.926], [9.66, 3.036, 7.959], [6.986, 5.687, 10.024], [9.029, 7.041, 8.71], [10.364, 6.546, 6.179], [6.956, 3.012, 5.973], [6.589, 1.735, 8.634], [8.534, 3.008, 5.577], [9.867, 3.431, 6.384], [0.303, 2.932, 12.438], [7.198, 8.732, 12.697], [7.341, 9.453, 5.711], [5.956, 7.402, 23.59], [8.348, 9.151, 21.583], [3.148, 0.401, 23.537], [4.328, 5.785, 19.1], [5.627, 2.152, 21.779], [9.765, 0.398, 22.068], [5.955, 0.402, 23.59], [3.099, 9.153, 21.581], [10.154, 5.87, 15.765], [6.059, 0.184, 15.887], [9.514, 3.633, 19.97], [2.893, 2.511, 19.509], [1.797, 6.52, 13.387], [7.1, 9.151, 23.167], [6.058, 5.786, 18.226], [8.051, 2.17, 19.478], [4.514, 7.402, 22.063], [9.154, 7.544, 16.329], [9.316, 8.004, 18.272], [6.691, 0.696, 18.516], [3.634, 2.463, 17.612], [5.627, 5.651, 21.778], [3.098, 2.153, 21.581], [0.706, 0.398, 23.593], [3.098, 5.655, 21.581], [1.971, 0.686, 19.356], [8.396, 3.903, 23.542], [8.02, 0.81, 16.413], [1.851, 5.649, 23.168], [5.955, 3.903, 23.592], [0.376, 9.15, 21.78], [0.828, 6.559, 17.463], [7.101, 5.651, 23.168], [1.851, 2.149, 23.168], [9.038, 0.337, 14.879], [7.1, 2.151, 23.169], [0.706, 3.9, 23.596], [3.146, 3.901, 23.536], [2.2, 2.188, 15.109], [3.018, 5.442, 17.39], [8.348, 2.153, 21.584], [2.722, 9.269, 19.428], [4.789, 7.619, 19.975], [3.148, 7.402, 23.539], [9.764, 7.399, 22.068], [4.515, 3.903, 22.064], [4.442, 0.314, 20.015], [9.039, 1.907, 17.764], [1.046, 1.736, 16.986], [10.325, 5.055, 18.963], [0.376, 5.65, 21.781], [9.493, 0.637, 19.971], [0.799, 9.1, 18.655], [7.107, 3.768, 18.794], [0.375, 2.15, 21.783], [0.127, 0.52, 18.374], [4.313, 3.958, 19.925], [0.004, 4.249, 16.993], [0.708, 7.399, 23.593], [1.852, 9.148, 23.167], [9.764, 3.899, 22.069], [10.04, 6.921, 19.813], [8.397, 7.402, 23.543], [8.397, 0.4, 23.541], [7.492, 8.434, 18.84], [5.914, 9.299, 19.488], [4.515, 0.403, 22.065], [1.889, 3.64, 16.503], [5.626, 9.152, 21.778], [1.441, 5.063, 15.0], [8.348, 5.654, 21.583], [2.681, 7.199, 18.807], [2.758, 9.753, 12.899], [5.746, 9.866, 14.797], [8.479, 5.64, 18.137], [8.567, 4.816, 14.893], [6.841, 9.364, 14.145], [3.508, 8.993, 13.75], [7.99, 3.747, 15.237], [4.306, 9.374, 18.057], [7.411, 2.695, 15.598], [4.795, 0.822, 17.44], [2.14, 6.452, 17.798], [9.288, 9.896, 17.302], [1.426, 10.354, 15.558], [4.457, 9.672, 14.504], [0.453, 7.374, 14.634], [1.561, 1.175, 15.778], [10.205, 9.212, 15.214], [7.228, 5.069, 18.396], [1.594, 3.84, 18.97], [10.174, 5.634, 12.282]]}, "structure_after_r2SCAN": {"cell_angstrom": [10.5, 10.5, 29.0], "elements": "Si Si O O Si O Si O O O O O Si O O O Si O O O O Si O O Si O O O O O Si O O O O O O Si O O Si O O O Si O O O O O O Si O Si O O O Si O Si Si O Si Si Si Si Si O Si O Si O O O O Hf O Hf O O Hf O O Hf Hf Hf O Hf Hf O Hf O O O O O O O O Hf Hf O O O Hf Hf O Hf O O O O O Hf O O Hf Hf O O O Hf O O O O O Hf O O O Hf Hf O O O O Hf Hf Hf O O O O O B O O O B B O O In B O O O O B In B O O", "tags": "11101100101010010100111100111001100011101110011100100000011110100000011022212222111112112111122221212221221222112112221111211121112221221121212111111111111111111111", "positions_angstrom": [[9.004, 6.724, 11.69], [0.613, 4.439, 11.698], [9.38, 7.438, 10.256], [8.092, 8.083, 7.871], [0.207, 2.817, 9.197], [8.465, 7.831, 12.775], [3.524, 4.917, 7.897], [3.116, 3.634, 6.952], [1.75, 9.742, 10.387], [4.098, 6.416, 5.405], [4.081, 3.238, 11.489], [0.769, 2.7, 5.976], [1.413, 9.553, 11.977], [2.774, 8.664, 6.375], [2.64, 6.227, 7.538], [7.65, 1.45, 9.819], [5.498, 5.743, 6.037], [0.356, 4.188, 10.097], [1.29, 6.825, 5.449], [4.812, 10.078, 5.969], [4.023, 8.498, 10.404], [4.372, 4.619, 10.703], [2.003, 5.077, 12.144], [3.795, 0.604, 10.889], [6.309, 0.128, 6.163], [5.06, 5.32, 7.544], [5.812, 8.031, 12.283], [4.346, 6.047, 11.476], [3.355, 4.639, 9.454], [6.863, 2.955, 7.606], [2.055, 2.389, 6.932], [5.18, 2.038, 9.363], [3.274, 7.704, 13.91], [10.346, 6.828, 7.79], [1.585, 2.335, 8.49], [8.13, 5.674, 8.884], [0.34, 0.222, 12.396], [7.465, 1.033, 11.38], [6.03, 1.581, 11.878], [6.619, 6.899, 5.981], [10.218, 1.623, 11.866], [10.342, 1.65, 10.244], [6.12, 7.054, 9.845], [3.594, 10.123, 8.404], [2.75, 7.057, 6.144], [7.743, 5.73, 11.435], [5.917, 4.465, 10.135], [7.492, 9.931, 11.596], [6.418, 1.572, 5.404], [9.166, 7.465, 5.549], [8.645, 1.694, 12.236], [3.431, 10.082, 6.798], [10.021, 4.987, 6.039], [7.791, 7.989, 6.264], [2.642, 0.963, 6.434], [6.151, 4.342, 5.43], [6.517, 0.387, 7.748], [5.048, 7.438, 10.999], [0.964, 8.037, 12.199], [3.3, 9.877, 9.964], [4.752, 1.876, 10.924], [9.66, 3.036, 7.959], [6.971, 5.669, 10.011], [9.029, 7.041, 8.71], [10.364, 6.546, 6.179], [6.956, 3.012, 5.973], [6.589, 1.735, 8.634], [8.534, 3.008, 5.577], [9.867, 3.431, 6.384], [0.346, 3.009, 12.436], [7.152, 8.81, 12.708], [7.341, 9.453, 5.711], [5.673, 7.644, 23.685], [8.065, 9.393, 21.678], [2.865, 0.644, 23.632], [4.16, 6.026, 19.19], [5.344, 2.394, 21.874], [9.482, 0.64, 22.163], [5.672, 0.644, 23.685], [2.816, 9.395, 21.676], [10.037, 6.08, 15.829], [5.974, 0.298, 15.904], [9.257, 3.893, 20.054], [2.727, 2.707, 19.588], [1.706, 6.619, 13.447], [6.817, 9.393, 23.262], [5.87, 6.033, 18.288], [7.832, 2.408, 19.533], [4.231, 7.644, 22.158], [9.044, 7.775, 16.358], [9.108, 8.219, 18.329], [6.47, 0.934, 18.592], [3.47, 2.631, 17.694], [5.344, 5.893, 21.873], [2.815, 2.395, 21.676], [0.423, 0.641, 23.688], [2.815, 5.897, 21.676], [1.753, 0.906, 19.457], [8.113, 4.145, 23.637], [7.902, 1.004, 16.434], [1.568, 5.891, 23.263], [5.672, 4.145, 23.687], [0.093, 9.392, 21.875], [0.648, 6.78, 17.544], [6.818, 5.893, 23.263], [1.568, 2.392, 23.263], [8.961, 0.51, 14.944], [6.817, 2.393, 23.264], [0.423, 4.142, 23.691], [2.864, 4.144, 23.631], [2.114, 2.37, 15.228], [2.818, 5.627, 17.515], [8.065, 2.395, 21.679], [2.519, 9.495, 19.505], [4.574, 7.865, 20.069], [2.865, 7.644, 23.634], [9.481, 7.642, 22.163], [4.232, 4.145, 22.159], [4.208, 0.531, 20.111], [8.842, 2.116, 17.837], [0.841, 1.916, 17.036], [10.125, 5.27, 19.044], [0.093, 5.892, 21.876], [9.259, 0.888, 20.062], [0.597, 9.324, 18.74], [6.929, 3.996, 18.761], [0.092, 2.392, 21.878], [-0.076, 0.752, 18.483], [4.092, 4.206, 20.017], [-0.158, 4.465, 17.072], [0.425, 7.642, 23.688], [1.57, 9.39, 23.262], [9.481, 4.141, 22.164], [9.808, 7.145, 19.884], [8.114, 7.644, 23.638], [8.114, 0.642, 23.636], [7.281, 8.679, 18.904], [5.713, 9.53, 19.598], [4.232, 0.645, 22.16], [1.729, 3.82, 16.61], [5.343, 9.395, 21.872], [1.32, 5.231, 15.085], [8.065, 5.896, 21.678], [2.492, 7.417, 18.899], [2.711, 9.817, 12.941], [5.698, 9.943, 14.823], [8.299, 5.888, 18.163], [8.47, 5.016, 14.915], [6.793, 9.432, 14.166], [3.463, 9.046, 13.778], [7.908, 3.934, 15.238], [4.114, 9.599, 18.13], [7.321, 2.875, 15.565], [4.643, 0.995, 17.428], [1.949, 6.658, 17.904], [9.108, 10.111, 17.394], [1.352, 10.534, 15.636], [4.414, 9.709, 14.534], [0.377, 7.551, 14.674], [1.442, 1.36, 15.865], [10.147, 9.395, 15.306], [7.047, 5.306, 18.408], [1.373, 3.98, 19.065], [10.129, 5.684, 12.282]]}, "run_times": ["melt and quench of 2 cells with the learned potential PET-MAD, 64 runs (164 atoms): 2,029 to 5,369 s each on 4 vCPUs (AMD EPYC, Intel Xeon).", "r²SCAN relaxation, 127 runs (164 atoms): 110 to 740 s each on 16 vCPUs (AMD EPYC, Intel Xeon).", "HSE06 single point, 4 runs (164 atoms): 589 to 679 s each on 16 vCPUs (AMD EPYC)."]}